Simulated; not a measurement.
{"formula": "KSn2(PO4)3", "space_group": "R-3", "property": "Seebeck coefficient against doping and temperature", "of": {"carriers": "electrons"}, "method": {"name": "Boltzmann equation at a constant relaxation time, on r²SCAN's bands with spin–orbit coupling", "program": "The DFT code and BoltzTraP2 26.3.1", "known_error": "In our only tests with gaps over 1 eV in r²SCAN, on three oxides and TiCoSb, whose gaps reach 2.2 eV, it fell short of all 14 measured coefficients, typically by a third."}, "notes": ["BoltzTraP2 interpolated the bands from 48 k-points that symmetry leaves distinct, and misses further points near the edges by about 2 meV.", "Each mass is that of one parabolic band with as many electrons and the same conductivity or Seebeck coefficient.", "The values without an axis are for grains of all orientations side by side.", "While one sign of carrier conducts, the coefficient depends on how the relaxation time changes with energy, and not on its length. The second set of values has scattering in proportion to the density of states, which in doped crystals missed measurements by more, nearly always falling short, and sometimes had the wrong sign.", "The highest power factor is sought among the dopings of 10¹⁷ to 10²¹ per cm³ that give the coefficient the carriers' own sign, and leave the Fermi level within 0.5 eV of the gap.", "Doping only moves the Fermi level in the static crystal's bands, which is crude at 10²¹ per cm³. Phonon drag and polarons are left out, and whether the crystal can be so doped or so heated isn't calculated.", "The remaining notes are on the crystal's structure and ground state.", "The gap in r²SCAN is typically 20 to 30% too narrow, by our tests."], "caution": "Some of these results are doubtful; see the notes after them.", "values": {"net_doping_per_cm3": [1e+18, 1e+19, 1e+20, 1e+21], "seebeck_coefficient_microvolt_per_K": {"300 K": [-413, -222, -74, null], "600 K": [-504, -308, -132, null], "900 K": [-558, -361, -175, null]}, "seebeck_coefficient_with_scattering_by_density_of_states_microvolt_per_K": {"300 K": [-363, -178, -48, null], "600 K": [-454, -260, -92, null], "900 K": [-506, -309, -129, null]}, "seebeck_coefficient_by_axis_microvolt_per_K": {"a": {"300 K": [-414, -222, -74, null], "600 K": [-504, -308, -131, null], "900 K": [-557, -360, -175, null]}, "c": {"300 K": [-413, -222, -73, null], "600 K": [-504, -308, -132, null], "900 K": [-558, -361, -176, null]}}, "conductivity_over_relaxation_time_1e18_per_ohm_m_s": {"300 K": [0.051, 0.51, 4.9, null], "600 K": [0.05, 0.5, 4.8, null], "900 K": [0.048, 0.48, 4.6, null]}, "conductivity_over_relaxation_time_by_axis_1e18_per_ohm_m_s": {"a": {"300 K": [0.049, 0.49, 4.7, null], "600 K": [0.048, 0.48, 4.6, null], "900 K": [0.046, 0.46, 4.4, null]}, "c": {"300 K": [0.055, 0.55, 5.3, null], "600 K": [0.054, 0.53, 5.2, null], "900 K": [0.052, 0.52, 5.0, null]}}, "fermi_level_above_the_conduction_band_bottom_eV": {"300 K": [-0.06, 0.01, 0.14, null], "600 K": [-0.17, -0.05, 0.12, null], "900 K": [-0.31, -0.13, 0.09, null]}, "conductivity_mass_in_electron_masses": {"300 K": [0.55, 0.55, 0.57, null], "600 K": [0.57, 0.57, 0.59, null], "900 K": [0.59, 0.59, 0.61, null]}, "seebeck_mass_in_electron_masses": {"300 K": [0.54, 0.54, 0.55, null], "600 K": [0.54, 0.54, 0.55, null], "900 K": [0.55, 0.55, 0.55, null]}, "highest_power_factor_over_relaxation_time_1e10_W_per_m_K2_s": {"300 K": 3.0, "600 K": 8.3, "900 K": 15}, "doping_at_that_power_factor_per_cm3": {"300 K": 4e+19, "600 K": 9e+19, "900 K": 2e+20}, "seebeck_coefficient_at_that_power_factor_microvolt_per_K": {"300 K": -130, "600 K": -137, "900 K": -136}, "gap_of_these_bands_eV": 4.63}, "structure": {"cell": {"a": 8.362, "c": 23.667}, "sites": [["K", "3a", 0, 0, 0], ["K", "3b", 0, 0, 0.5], ["Sn", "6c", 0, 0, 0.1478], ["Sn", "6c", 0, 0, 0.3462], ["P", "18f", 0.0002, 0.29, 0.2505], ["O", "18f", 0.0261, 0.2134, 0.1947], ["O", "18f", 0.032, 0.8298, 0.0926], ["O", "18f", 0.0762, 0.8582, 0.3995], ["O", "18f", 0.085, 0.8556, 0.7025]], "relaxed_in": "r²SCAN", "starting_structure": "a measured one from the Crystallography Open Database"}, "ground_state": {"method": "r²SCAN", "program": "dft", "energy_above_hull_meV_per_atom": 0, "magnetic_order": "none"}, "notes_on_the_results": {"notes": ["The bands have a gap of 4.63 eV, against a gap of 4.63 eV without spin–orbit coupling.", "Within 0.3 eV of their bottom, the conduction bands have minima at Γ (one valley).", "A null Seebeck coefficient at one doping is where the Fermi level would lie over 0.5 eV beyond the gap, which wasn't calculated."]}, "run_times": {"this_property": ["r²SCAN+SOC single point with band energies, 3 runs (36 atoms, 25 k-points): from 18 s (bands at 3 k-points) to 45 s (bands at 18 k-points) on 16 vCPUs, summing to 98 s.", "BoltzTraP2, band interpolation and Boltzmann transport (36 atoms, 20 bands, 48 irreducible k-points): 3 s on 4 vCPUs (AMD EPYC).", "BoltzTraP2, band interpolation and search for valleys (36 atoms, 20 bands, 48 irreducible k-points): 2 s on 4 vCPUs (AMD EPYC).", "Together these used 26 vCPU-minutes."]}}